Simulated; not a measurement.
{"film": "RuAl", "face": "RuAl(110)", "precursor": "Ru(C6H6)(chd)", "co_reactants": ["Al(CH3)3", "H2"], "abbreviations": {"chd": "1,3-cyclohexadiene, C6H8", "C6H6": "benzene, C6H6"}, "about": "A calculated cycle of thermal atomic layer deposition (ALD), in growth on one face of the film itself, so it says nothing of nucleation on another material. Its values are calculated, and use a measurement only where they say so. The precursor and the process may never have been tried, and volatility wasn't calculated. * marks an adsorbed species, (g) a gas and (s) a solid. Formulas show which atoms are joined, and no multiple bonds.", "caveat": "In rev-vdW-DF2's tests of this slab with Cl, CO and an adatom, a finer k-mesh than the energies' moved an energy of adsorption by up to 0.007 eV (0.4%), a wider cell (where the site was the same) by 0.01 eV (0.6%), and more held layers by 0.05 eV (2.7%), where the percentages are of those energies' mean size. The clean slab has no moment in rev-vdW-DF2, but r²SCAN+rVV10 has a magnetic state that is 1 meV an atom lower, which isn't used.", "series": ["Thermal ALD on RuAl(110) with Al(CH3)3 and then H2, in which the metal's precursor changes", "Thermal ALD on RuAl(110) from Ru(C6H6)(chd), in which the co-reactant changes", "Thermal ALD from Ru(C6H6)(chd) and Al(CH3)3 and then H2, in which the film or its face changes"], "conditions": "Ru(C6H6)(chd) at 10 Pa for 2 s, then Al(CH3)3 at 100 Pa for 10 s, then H2 at 100 Pa for 10 s, each followed by 5 s in vacuum. Single Al(CH3)3 units are in equilibrium with larger molecules, which are taken to land as such units with no barrier.", "method": {"slab": "The slab was cut from the crystal at rev-vdW-DF2's lattice (a = 2.993 Å), and is 6.3 Å thick, with its lowest 50% of atoms held and Al and Ru outermost. In rev-vdW-DF2 its surface energy is 42% above that of the lowest face that was tried, (100), at chemical potentials midway between those of the film's equilibria with its two neighbouring solids.", "dft": "Plane-wave PAW DFT in our DFT code. Each adsorbed fragment and each step was calculated alone on a slab about 11 to 14 Å wide. Learned potentials proposed poses and paths, and rev-vdW-DF2 gave the structures and the adsorbates' harmonic vibrations. r²SCAN+rVV10, optB88-vdW and RPBE are single points on those. optB88-vdW is close kin to rev-vdW-DF2, so their agreement shows little. RPBE has no dispersion, and can leave a molecule unbound on those structures, which acts as a false barrier to its landing, so its kinetics means little for bulky precursors.", "network": "The steps were listed by rule: the loss of each ligand, the scissions of small fragments, chosen transfers of H and of ligands, and the ways to volatile products. A step outside that list may be faster. A metal complex or silane that any of our cycles doses is taken only in the pose in which it lands, even where a step makes it on the face. Some have a form that is lower by 0.2 to about 2 eV, so such a step can be far too slow. A larger ligand breaks down only by the one or two routes that a rough search with the learned potential PET-MAD found easiest, and takes H in one order. That choice matters: for one Ru precursor, adding other cycles' carbon fragments cut the growth 7 to 600 times, and the precursor's own deposition thousands of times. The co-reactant by itself runs on all this cycle's steps, which depend on the precursor's ligands, so its own deposit, and whether growth counts as self-limited, can differ greatly between cycles on one face.", "rates": "Harmonic transition-state theory, on the adsorbates' own modes less a saddle's lowest, with those under 50 cm⁻¹ raised to that, and ideal gases with their full entropy. There's no tunnelling, and equivalent paths count once. Diffusion and a molecule's landing in its adsorbed state are assumed to have no barrier. An atom joins or leaves a solid, with no barrier, as a bare adatom. On a flat face a lone one usually lies well above the solid, so the last ligand may leave more easily at a real step or island. A metal atom can also do so with one of the face's O, as at a kink, and in a further run with one halogen. Either can give etching, which may or may not be real. Where DFT's layers of a compound film's own elements, or of Al or Zn, gather into islands, atoms also pass straight between those and the solids, which can speed etching as well as growth, though a step's values are a lone adatom's. Other atoms first have to leave theirs.", "simulation": "Our own mean-field rate equations, with 15 sites a nm² and nothing fitted to measurements, ran from the clean face for up to 100 cycles. Residues can go on building up for thousands, so even a growth that isn't marked as still changing may later fall, or stop. By-products never return, one with a metal, Si or B but no C or H leaves no faster than its vapour pressure in that functional allows (where it isn't also a reactant, and the calculated solids and 100 Pa of O2 can make it up; RPBE's is often many powers of ten above the others', and can give false etching), and the face keeps its structure. In a cycle, residues stay on top and block the face, and a solid that their chemical potentials favour is only noted. The precursor was also run by itself, on the steps that all its cycles on this face share, and once more with its metal's carbides, nitrides, oxides and phosphides free to grow and one atomic layer of the film within reach. Any carbon of its own can also become graphite, with no barrier, in a third such run, and in no other. In those three its own O, and its N except on a nitride, are crowded as its other fragments are. No other solid has a surface of its own, so the model can miss the growth of an oxide that ends a real window. The cycles ended sooner only where they repeated exactly, or were very slow to integrate. Any others are marked as still changing if their deposit varied by over 5% plus 0.005 atoms a nm² in the last 30, unless they swing. A swing's mean can depend on the time steps. The metal and each calculated compound of the film's two elements can grow, with no barrier to nucleation or to mixing, though a bare metal atom reaches a compound only through its pure solid, and one atomic layer of the earlier film can react in each cycle, or in the whole of a reactant's run by itself. Many windows rest on that depth. Bare foreign adatoms that are under 1e-20 a site name no solid, unless the face also holds islands of them, or bare carbon chains.", "crowding": "A fragment's binding weakens as in DFT's layers of it, or of one with the same two or more atoms other than H, and steeply beyond the densest, which a small cell can make too sharp for a large ligand. Any other, and NH3, is raised by the layer's spreading pressure times its van der Waals footprint, and if it's volatile by at most its binding. Any attraction in DFT's layers is left out, unless single atoms gather into islands. A gas with a calculated vapour pressure counts as volatile above 1e-4 Pa, a sharp switch that can itself start or stop the growth. Only this cycle's own layers lend their curves, so another cycle on this face may crowd the same fragment differently. A molecule that may lie on top of the layer takes almost no room, so one that evaporates slowly can pile up past a layer. A metal complex's saddle is raised as its reactants are, and any other by the mean of its two sides. There are no hydrogen bonds between unlike species, so NH3 and H2O are hindered too much. In 5678 of our rev-vdW-DF2 calculations of a fragment or a saddle in a layer of another, made after this rule was chosen, the mean rise was 0.52 eV, and 0.80 eV by this rule, whose mean error was 0.50 eV (77% of the rises' mean size). 40% of those layers were of O, CO, Cl or F, and 75% on pure metals. A full layer can jam, since a step's products need their whole size in it, which can give a false lack of growth. Growth can be very sensitive to those sizes: making one residue 7% smaller cut one cycle's a hundredfold, and giving fragments that differ only in H their own sizes, in place of one, moved some onsets by over 200 K, in several functionals alike. The model also assumes that H crowds only H, that bare metal atoms crowd only each other, that a co-reactant's own O, N, halogen, Si, B, Al or Zn species crowd only each other (but for O beside a halide or oxide precursor), and that all the rest crowd each other. In DFT's layers those groups do crowd each other. The assumption stands in for a real layer's defects and for reactions on top of it, so the groups' amounts can add up to more than a real face holds. One further run has a single group. Where a layer was calculated in two cells, and its lone fragment binds more strongly in the wider one than in the narrower, that gain is left out, as is any smaller repulsion."}, "checks_against_measurements": ["This model missed our pass mark against published processes (70% of each outcome right, and temperatures within 50 K, better than guessing their median and 75% in order). So did an earlier version, whose cases guided its changes. It ran at its own doses, on flat faces, and is fitted to no case, but wasn't built blind to any. Growth counted, self-limited or not, at any temperature that the paper tried, unless one foreign solid stayed favoured. The figures are rev-vdW-DF2's. Its new cases are too few for a pass. Of 6 processes that grew the metal, it grew it in 3, but all of those are just old cases with one more dose. In 6 that grew an oxide or a nitride, it grew no metal, but nothing else either. For 7 precursors, its temperatures of decomposition were a mean 219 K from the published ones (42% of the absolute temperature; +162 K with its sign), or 120 K (23%; +40 K) if their carbon can become graphite, against 85 K for guessing their median. Many of the published ones are only upper bounds, and one is disputed. On the old cases, which are no test of the changes, it grew the metal in 19 of the 24 that did (RPBE in 4, and rev-vdW-DF2 in 2 if every adsorbate crowds every other), and wrongly in 3 of the 11 that didn't. It was off by 78 K (16%; +58 K) in 18 lowest reported temperatures of growth, against 47 K for guessing, and by 267 K (50%; +255 K) in 8 of decomposition, or 126 K (24%; +37 K) with graphite, against 86 K. Temperatures outside 50 to 650 °C count as those ends, and without graphite 9 of the 15 precursors didn't decompose below 650 °C. Most of the processes that grew the metal burn the ligands of Ru, Rh or Ir, and none confirms the model's growth from a chloride, or of a silicide or an aluminide.", "The model also missed our pass mark on published processes for Co, Cu, Ni, Pt, W and four nitrides, with no silicide or aluminide among them. They were listed beforehand, but the model was then changed after runs on closely related cycles, and a few weren't calculated. In rev-vdW-DF2 it grew the metal in 13 of 15 that did (7 if every adsorbate crowds every other, and 4 in RPBE), though two of those were only a Cu precursor's own decomposition. The count stayed at 13 until more of nitrogen's steps were added, which made it 14, but that came after these results had been seen, so the gain is no test. It grew the metal in just 2 of 12 more that had been set aside as poorer tests. It grew a conducting nitride in 2 of 10 that did, and only from 450 °C. Of 28 that gave an oxide, another nitride or nothing, it wrongly grew the conductor in 11 (4 with that crowding), and nothing in 14. With O₂ or O₃ as the only co-reactant, all 12 processes of Co, Cu, Ni and W really gave oxides, but it gave the metal in 7. It was off by a mean 122 K (23% of the absolute temperature; +89 K with its sign) in 11 lowest reported temperatures of growth, most of all on the nitrides, against 79 K for guessing their median. In 11 temperatures of decomposition, many only bounds and none on Cu or Ni, it was off by 264 K (51%; +264 K), or 135 K (26%; +84 K) with graphite, against 66 K. Those figures count as 650 °C the 2 that didn't grow below that, and the 7 that didn't decompose (1 with graphite).", "Against the tabulated enthalpies of 26 whole reactions of 12 precursors (halides, carbonyls and RuO₄), for each molecule of precursor, the mean absolute error was 1.57 eV (47% of the mean size) in rev-vdW-DF2, 1.59 (47%) in r²SCAN+rVV10, 1.94 (57%) in optB88-vdW and 1.76 (52%) in RPBE. Every one was too far uphill in every method, so the methods' spread doesn't show this error. VASP repeated three of them in all but RPBE, and was a further 0.05 to 0.36 eV uphill (2% to 13% of the error). In rev-vdW-DF2, 93 differences between them of over 0.3 eV (5.1 on average) were 15% off, and 95% had the right sign. So rev-vdW-DF2 missed our pass mark (0.5 eV and 15%). For 3 that burn two precursors' ligands, the mean absolute error was 5.53 eV (8.9% of the mean size) in rev-vdW-DF2, 4.46 (7.1%) in r²SCAN+rVV10, 5.67 (9.1%) in optB88-vdW and 4.88 (7.8%) in RPBE. So rev-vdW-DF2 missed our pass mark (the same).", "Against 15 barriers of small molecules on Ru, Rh, Ir and NiAl, derived from measurements (three are those of functionals that match molecular beams, one of them RPBE), the mean absolute error was 0.41 eV (46% of the mean size) in rev-vdW-DF2, 0.50 (55%) in r²SCAN+rVV10, 0.35 (39%) in optB88-vdW and 0.16 (18%) in RPBE. On average rev-vdW-DF2 put the 7 from the gas 0.56 eV (77%) too low, the 5 splittings on the surface 0.29 eV (31%) too low and the 3 recombinations 0.28 eV (22%) too high. In rev-vdW-DF2, 29 differences between them of over 0.2 eV (0.87 on average) were 58% off, and 86% had the right sign. So rev-vdW-DF2 missed our pass mark (0.2 eV and 25%, with differences under 50% off and 85% right in sign). RPBE met it. Trends between faces are barely tested. No measured case had a halogen, a precursor or a large ligand, or was on Mo or a silicide.", "Against 9 binding energies of H, O and small molecules on Ru, Rh and Ir, derived from measurements, the mean absolute error was 0.33 eV (29% of the mean size) in rev-vdW-DF2, 0.49 (43%) in r²SCAN+rVV10, 0.33 (29%) in optB88-vdW and 0.29 (25%) in RPBE. In rev-vdW-DF2, all of them were too strong. RPBE's error is mostly that of NH₃ and two alkanes, which it binds too weakly or not at all. In rev-vdW-DF2, 7 differences between them of over 0.2 eV (0.61 on average) were 25% off, and 100% had the right sign. So rev-vdW-DF2 missed our pass mark (0.2 eV and 25%, with differences under 50% off and 85% right in sign). Trends between faces are barely tested. No measured case had a halogen, a precursor or a large ligand, or was on Mo or a compound."], "this_network": {"fragments": 59, "steps": {"with a saddle": 71, "with no saddle on their lowest proposed path": 3, "with an estimated top": 3}, "layers": 11}, "how_steps_are_given": "Each functional's list is the reaction energy and the barrier (electronic, in eV), and log10 of the rate constant per second at 200, 300 and 400 °C. All are for the bare face, and count from reactants that lie apart, so crowding changes them. A rate is the constant times each reactant's coverage, and a landing's is for one site at its dose's pressure. The bonds and the prefactor are rev-vdW-DF2's, and the prefactor goes with the electronic barrier at 300 °C. The lists of fastest steps rank only scissions, chosen transfers and desorption, and not additions or most other reverse steps, which may be faster.", "cycle": {"simulation": "rev-vdW-DF2's at 375 °C", "outcome": "self-limited growth, off the film's composition, with solid Al4C3 favoured", "its last cycle's balance for each Ru atom, to two figures, without traces but with side reactions, which an endless supply of gas can make huge": "Ru(C6H6)(chd)(g) + 3.7 Al(CH3)3(g) + 7.4 H2(g) → 0.2 Ru4Al13(s) + 0.029 RuAl2(s) + 0.15 RuAl6(s) + C6H6(g) + 3 C2H4(g) + 11 CH4(g)", "route": "One closed route along that cycle's net flows, for one unit of Ru4Al13. Others run beside it, so its net reaction needn't be the balance.", "net": {"reaction": "4 Ru(C6H6)(chd)(g) + 13 Al(CH3)3(g) + 55/2 H2(g) → Ru4Al13(s) + 4 C6H6(g) + 12 C2H4(g) + 39 CH4(g)", "electronic energy, and free energy at 200, 300 and 400 °C with each gas at 1 bar, in eV": {"rev-vdW-DF2": [-36.06, -36.65, -37.6, -38.39], "r²SCAN+rVV10": [-39.02, -39.6, -40.55, -41.34], "optB88-vdW": [-34.78, -35.36, -36.31, -37.1], "RPBE": [-40.18, -40.77, -41.72, -42.51]}, "agreement": "The functionals agree on the sign at 300 °C, where they differ by up to 5.41 eV, or 14% of its mean size.", "by_other_methods": {"about": "Enthalpy at 298 K, partly from measurement. The gases and the solid's free atoms are in each method, in Gaussians, with rev-vdW-DF2's vibrations. The atoms condense by their elements' measured enthalpies of sublimation (CRC Handbook, 2000), and a compound forms from its elements in rev-vdW-DF2. It has no spin–orbit coupling, whose lowering of a heavy atom would put deposition further downhill. No rate or simulation uses it. Against the tabulated enthalpies of 12 reductions of gaseous halides and oxides by H₂, the mean absolute error was 0.46 eV (20% of the mean size) in ωB97M-V, 0.55 (23%) in ωB97M(2) and 0.35 (15%) in CCSD(T). So ωB97M-V missed our pass mark (0.5 eV and 15%). On the 26 reactions by which the slabs' methods were checked, the mean absolute error was 0.72 eV (21% of the mean size) in ωB97M-V, 0.85 (25%) in ωB97M(2) and 0.32 (9.4%) in CCSD(T). On the 3 that burn ligands, the mean absolute error was 1.68 eV (2.7% of the mean size) in ωB97M-V, 1.68 (2.7%) in ωB97M(2) and 0.32 (2.1%) in CCSD(T) (on the 1 that gave a value). No scored case had Rh or Ir.", "enthalpy_at_25_°C_eV": {"CCSD(T)": -31.86, "ωB97M-V": -32.77, "ωB97M(2)": -29.77}}}, "doses": [{"dose": "Ru(C6H6)(chd)", "sum": "4 Ru(C6H6)(chd)(g) + 28 Al* + 6 C* → 4 RuAl2(s) + 20 AlH* + 4 C6H6(g) + 6 CCHCHCC*", "steps": [{"step": "Ru(C6H6)(chd)(g) → Ru(C6H6)(chd)*", "times": "4", "rev-vdW-DF2": [-1.12, 0.0, 3.7, 3.7, 3.6], "r²SCAN+rVV10": [-1.27, 0.0, 3.7, 3.7, 3.6], "optB88-vdW": [-1.08, 0.0, 3.7, 3.7, 3.6], "RPBE": [0.39, 0.39, -5.3, -4.4, -3.7]}, {"step": "Ru(C6H6)(chd)* → Ru(cyclo[CCHCHCHCHCH])(chd)* + H*", "times": "4", "rev-vdW-DF2": [-2.45, 0.26, 11.3, 11.4, 11.6], "r²SCAN+rVV10": [-2.77, 0.2, 12.0, 12.0, 12.1], "optB88-vdW": [-2.34, 0.26, 11.3, 11.5, 11.6], "RPBE": [-1.54, 0.43, 9.5, 10.0, 10.3], "bonds_at_the_saddle": "C–H 1.53 Å", "log10_prefactor": 13.8}, {"step": "Ru(cyclo[CCHCHCHCHCH])(chd)* → Ru(chd)* + cyclo[CCHCHCHCHCH]*", "times": "4", "rev-vdW-DF2": [0.4, -0.8, 1.6, 3.3], "r²SCAN+rVV10": [0.39, 1.37, -1.5, 1.0, 2.8], "optB88-vdW": [0.45, 1.29, -0.7, 1.7, 3.4], "RPBE": [0.32, 1.21, 0.2, 2.4, 4.0], "bonds_at_the_saddle": "Ru–C 3.21 Å", "log10_prefactor": 13.1}, {"step": "Ru(chd)* → Ru(cyclo[CH2CHCHCHCHCH])* + H*", "times": "4", "rev-vdW-DF2": [-0.61, 9.7, 10.3, 10.7], "r²SCAN+rVV10": [-0.76, 0.4, 9.8, 10.4, 10.7], "optB88-vdW": [-0.44, 0.5, 8.8, 9.5, 10.1], "RPBE": [-0.02, 0.42, 9.6, 10.2, 10.6], "bonds_at_the_saddle": "C–H 1.48 Å", "log10_prefactor": 13.9}, {"step": "Ru(cyclo[CH2CHCHCHCHCH])* → Ru* + cyclo[CH2CHCHCHCHCH]*", "times": "4", "note": "Its top is the highest of several saddles. In DFT further bonds parted beyond its top.", "rev-vdW-DF2": [0.38, 1.27, 0.8, 3.0, 4.5], "r²SCAN+rVV10": [0.4, 2.7, 4.3], "optB88-vdW": [0.38, 0.5, 2.7, 4.3], "RPBE": [0.34, 1.34, 0.0, 2.3, 4.0], "bonds_at_the_saddle": "Ru–C 2.59 Å", "log10_prefactor": 14.1}, {"step": "cyclo[CH2CHCHCHCHCH]* → C6H6* + H*", "times": "4", "rev-vdW-DF2": [-0.47, 0.63, 8.2, 9.1, 9.8], "r²SCAN+rVV10": [-0.67, 0.65, 8.0, 8.9, 9.6], "optB88-vdW": [-0.39, 0.67, 7.7, 8.7, 9.4], "RPBE": [-0.36, 0.72, 7.2, 8.3, 9.1], "bonds_at_the_saddle": "C–H 1.56 Å", "log10_prefactor": 14.6}, {"step": "C6H6* → C6H6(g)", "times": "4", "rev-vdW-DF2": [1.59, 1.59, 0.5, 3.4, 5.4], "r²SCAN+rVV10": [1.92, 1.92, -3.0, 0.5, 3.0], "optB88-vdW": [1.35, 1.35, 3.1, 5.5, 7.2], "RPBE": [0.09, 0.09, 13.0, 13.1, 13.1], "log10_prefactor": 17.4}, {"step": "cyclo[CCHCHCHCHCH]* → CHCHCHCHCHC*", "times": "4", "rev-vdW-DF2": [-0.06, 0.58, 7.5, 8.5, 9.2], "r²SCAN+rVV10": [-0.21, 0.48, 8.6, 9.4, 10.0], "optB88-vdW": [-0.02, 0.6, 7.2, 8.3, 9.0], "RPBE": [-0.17, 0.57, 7.6, 8.6, 9.3], "bonds_at_the_saddle": "C–C 2.13 Å", "log10_prefactor": 13.6}, {"step": "CHCHCHCHCHC* → CCHCHCHCHC* + H*", "times": "4", "rev-vdW-DF2": [-0.31, 0.43, 10.3, 10.9, 11.3], "r²SCAN+rVV10": [-0.45, 0.38, 10.9, 11.4, 11.8], "optB88-vdW": [-0.24, 0.51, 9.5, 10.3, 10.8], "RPBE": [-0.28, 0.45, 10.1, 10.7, 11.2], "bonds_at_the_saddle": "C–H 1.46 Å", "log10_prefactor": 14.7}, {"step": "CCHCHCHCHC* → CCHCHCCHC* + H*", "times": "4", "rev-vdW-DF2": [0.08, 0.74, 6.7, 7.9, 8.7], "r²SCAN+rVV10": [0.05, 0.84, 5.6, 7.0, 7.9], "optB88-vdW": [0.08, 0.69, 7.2, 8.3, 9.1], "RPBE": [0.22, 0.84, 5.6, 7.0, 7.9], "bonds_at_the_saddle": "C–H 1.59 Å", "log10_prefactor": 14.4}, {"step": "CCHCHCCHC* → CCHCHC* + CHC*", "times": "4", "rev-vdW-DF2": [-0.06, 1.15, 1.8, 3.9, 5.4], "r²SCAN+rVV10": [-0.1, 1.24, 0.9, 3.1, 4.7], "optB88-vdW": [-0.1, 1.12, 2.2, 4.2, 5.6], "RPBE": [-0.12, 1.07, 2.7, 4.6, 5.9], "bonds_at_the_saddle": "C–C 1.95 Å", "log10_prefactor": 14.0}, {"step": "2 CHC* → CCHCHC*", "times": "2", "rev-vdW-DF2": [-0.33, 0.8, 4.9, 6.4, 7.4], "r²SCAN+rVV10": [-0.19, 0.92, 3.7, 5.3, 6.5], "optB88-vdW": [-0.37, 0.85, 4.4, 6.0, 7.1], "RPBE": [-0.55, 0.66, 6.4, 7.6, 8.4], "bonds_at_the_saddle": "C–C 2.16 Å", "log10_prefactor": 13.4}, {"step": "CCHCHC* + C* → CCHCHCC*", "times": "6", "rev-vdW-DF2": [0.14, 1.36, -2.0, 0.5, 2.3], "r²SCAN+rVV10": [0.25, 1.35, -1.9, 0.6, 2.4], "optB88-vdW": [0.09, 1.4, -2.5, 0.1, 2.0], "RPBE": [0.17, 1.45, -3.0, -0.3, 1.6], "bonds_at_the_saddle": "C–C 2.06 Å", "log10_prefactor": 12.5}, {"step": "Ru* → Ru(s)", "times": "4", "reaction_energy_eV": {"rev-vdW-DF2": -1.53, "r²SCAN+rVV10": -1.58, "optB88-vdW": -1.46, "RPBE": -1.42}}, {"step": "4/13 Ru(s) + Al* → 1/13 Ru4Al13(s)", "times": "13", "reaction_energy_eV": {"rev-vdW-DF2": 0.22, "r²SCAN+rVV10": 0.13, "optB88-vdW": 0.23, "RPBE": -0.03}}, {"step": "1/5 Ru4Al13(s) → 4/5 RuAl2(s) + Al*", "times": "5", "reaction_energy_eV": {"rev-vdW-DF2": -0.8, "r²SCAN+rVV10": -0.78, "optB88-vdW": -0.8, "RPBE": -0.56}}, {"step": "Al* + H* → AlH*", "times": "20", "rev-vdW-DF2": [0.24, 0.26, 10.7, 11.3, 11.7], "r²SCAN+rVV10": [0.27, 0.3, 10.4, 11.0, 11.5], "optB88-vdW": [0.23, 0.26, 10.9, 11.4, 11.8], "RPBE": [0.21, 0.24, 11.0, 11.5, 11.9], "bonds_at_the_saddle": "Al–H 2.25 Å", "log10_prefactor": 13.6}]}, {"dose": "Al(CH3)3", "sum": "4 RuAl2(s) + 13 Al(CH3)3(g) + 20 AlH* + 11 Al* → Ru4Al13(s) + 39 Al(CH3)* + 10 H2(g)", "steps": [{"step": "Al(CH3)3(g) → Al(CH3)3*", "times": "13", "rev-vdW-DF2": [-1.85, 0.0, 5.0, 4.9, 4.9], "r²SCAN+rVV10": [-2.16, 0.0, 5.0, 4.9, 4.9], "optB88-vdW": [-1.77, 0.0, 5.0, 4.9, 4.9], "RPBE": [-0.73, 0.0, 5.0, 4.9, 4.8]}, {"step": "Al(CH3)3* → Al(CH3)2* + CH3*", "times": "13", "note": "In DFT further bonds parted beyond its top.", "rev-vdW-DF2": [-0.37, 0.09, 11.5, 11.6, 11.7], "r²SCAN+rVV10": [0.11, 11.2, 11.4, 11.5], "optB88-vdW": [-0.26, 0.11, 11.2, 11.4, 11.5], "RPBE": [-0.27, 0.11, 11.2, 11.4, 11.5], "bonds_at_the_saddle": "Al–C 2.38 Å", "log10_prefactor": 12.4}, {"step": "Al(CH3)2* → Al(CH3)* + CH3*", "times": "13", "note": "Its lowest proposed path had no saddle. Any further barrier is the height of a pose on that path over the lowest one.", "rev-vdW-DF2": [-0.22, 0.0, 12.2, 12.2, 12.2], "r²SCAN+rVV10": [-0.26, 0.0, 12.2, 12.2, 12.2], "optB88-vdW": [-0.15, 0.0, 12.2, 12.2, 12.2], "RPBE": [-0.13, 0.0, 12.2, 12.2, 12.2], "log10_prefactor": 12.2}, {"step": "4/5 RuAl2(s) + Al* → 1/5 Ru4Al13(s)", "times": "5", "reaction_energy_eV": {"rev-vdW-DF2": 0.8, "r²SCAN+rVV10": 0.78, "optB88-vdW": 0.8, "RPBE": 0.56}}, {"step": "AlH* + CH3* → AlH(CH3)*", "times": "26", "rev-vdW-DF2": [-0.65, 0.83, 4.0, 5.6, 6.6], "r²SCAN+rVV10": [-0.67, 0.89, 3.4, 5.1, 6.2], "optB88-vdW": [-0.77, 0.77, 4.7, 6.1, 7.1], "RPBE": [-1.08, 0.79, 4.5, 6.0, 7.0], "bonds_at_the_saddle": "Al–C 2.28 Å", "log10_prefactor": 12.9}, {"step": "AlH(CH3)* → Al(CH3)* + H*", "times": "26", "rev-vdW-DF2": [0.09, 0.09, 12.1, 12.3, 12.5], "r²SCAN+rVV10": [0.07, 0.07, 12.3, 12.5, 12.6], "optB88-vdW": [0.11, 0.11, 11.9, 12.2, 12.4], "RPBE": [0.11, 0.11, 11.9, 12.1, 12.3], "bonds_at_the_saddle": "Al–H 2.50 Å", "log10_prefactor": 13.1}, {"step": "Al* + H* → AlH*", "times": "6", "values": "as above"}, {"step": "2 H* → H2*, with no saddle by assumption", "times": "10", "note": "Many starts of H2* fell apart as they relaxed on the learned potential PET-MAD, so the simulation lets it split and rejoin with no saddle, beside any path that has one. DFT didn't test that.", "reaction_energy_eV": {"rev-vdW-DF2": 0.52, "r²SCAN+rVV10": 0.66, "optB88-vdW": 0.5, "RPBE": 0.49}}, {"step": "H2* → H2(g)", "times": "10", "rev-vdW-DF2": [0.78, 0.78, 6.4, 7.8, 8.7], "r²SCAN+rVV10": [0.94, 0.94, 4.7, 6.4, 7.5], "optB88-vdW": [0.69, 0.69, 7.4, 8.6, 9.4], "RPBE": [0.56, 0.56, 8.7, 9.7, 10.4], "log10_prefactor": 14.7}]}, {"dose": "H2", "sum": "39 Al(CH3)* + 6 CCHCHCC* + 75/2 H2(g) → 39 Al* + 12 C2H4(g) + 39 CH4(g) + 6 C*", "steps": [{"step": "CCHCHCC* → CCHCHC* + C*", "times": "6", "rev-vdW-DF2": [-0.14, 1.22, 0.3, 2.6, 4.1], "r²SCAN+rVV10": [-0.25, 1.09, 1.7, 3.7, 5.1], "optB88-vdW": [-0.09, 1.31, -0.6, 1.8, 3.5], "RPBE": [-0.17, 1.28, -0.3, 2.0, 3.7], "bonds_at_the_saddle": "C–C 2.06 Å", "log10_prefactor": 13.3}, {"step": "CCHCHC* → 2 CHC*", "times": "6", "rev-vdW-DF2": [0.33, 1.13, 2.0, 4.0, 5.4], "r²SCAN+rVV10": [0.19, 1.11, 2.2, 4.2, 5.6], "optB88-vdW": [0.37, 1.22, 1.1, 3.2, 4.8], "RPBE": [0.55, 1.21, 1.1, 3.3, 4.8], "bonds_at_the_saddle": "C–C 2.16 Å", "log10_prefactor": 13.9}, {"step": "H2(g) → H2*", "times": "75/2", "rev-vdW-DF2": [-0.78, 0.0, 5.8, 5.7, 5.7], "r²SCAN+rVV10": [-0.94, 0.0, 5.8, 5.7, 5.7], "optB88-vdW": [-0.69, 0.0, 5.8, 5.7, 5.7], "RPBE": [-0.56, 0.0, 5.8, 5.7, 5.7]}, {"step": "Al(CH3)* → Al* + CH3*", "times": "39", "rev-vdW-DF2": [0.32, 0.88, 2.7, 4.2, 5.3], "r²SCAN+rVV10": [0.33, 0.97, 1.7, 3.4, 4.7], "optB88-vdW": [0.43, 0.94, 2.0, 3.7, 4.9], "RPBE": [0.76, 1.21, -0.9, 2.9], "bonds_at_the_saddle": "Al–C 2.45 Å", "log10_prefactor": 12.0}, {"step": "H2* → 2 H*", "times": "75/2", "rev-vdW-DF2": [-0.52, 0.02, 13.0, 13.1, 13.1], "r²SCAN+rVV10": [-0.66, 0.01, 13.0, 13.1, 13.1], "optB88-vdW": [-0.5, 0.03, 13.0, 13.1, 13.1], "RPBE": [-0.49, 0.02, 13.0, 13.1, 13.1], "bonds_at_the_saddle": "H–H 1.18 Å", "log10_prefactor": 13.2}, {"step": "CHC* + H* → CH2C*", "times": "12", "rev-vdW-DF2": [0.1, 0.86, 5.0, 6.6, 7.7], "r²SCAN+rVV10": [0.23, 0.99, 3.6, 5.5, 6.8], "optB88-vdW": [0.06, 0.86, 5.0, 6.6, 7.8], "RPBE": [-0.09, 0.69, 6.8, 8.1, 9.0], "bonds_at_the_saddle": "C–H 1.54 Å", "log10_prefactor": 14.2}, {"step": "CH2C* + H* → CH2CH*", "times": "12", "rev-vdW-DF2": [0.37, 0.75, 5.0, 6.4, 7.4], "r²SCAN+rVV10": [0.51, 0.86, 3.8, 5.5, 6.6], "optB88-vdW": [0.31, 0.75, 5.0, 6.4, 7.4], "RPBE": [0.34, 0.74, 5.1, 6.5, 7.5], "bonds_at_the_saddle": "C–H 1.38 Å", "log10_prefactor": 13.0}, {"step": "CH2CH* + H* → C2H4*", "times": "12", "rev-vdW-DF2": [0.19, 0.45, 8.2, 9.1, 9.7], "r²SCAN+rVV10": [0.29, 0.55, 7.1, 8.2, 8.9], "optB88-vdW": [0.14, 0.45, 8.2, 9.1, 9.7], "RPBE": [0.13, 0.44, 8.3, 9.2, 9.8], "bonds_at_the_saddle": "C–H 1.58 Å", "log10_prefactor": 13.0}, {"step": "C2H4* → C2H4(g)", "times": "12", "rev-vdW-DF2": [1.37, 1.37, 2.3, 4.8, 6.5], "r²SCAN+rVV10": [1.56, 1.56, 0.3, 3.1, 5.1], "optB88-vdW": [1.26, 1.26, 3.5, 5.8, 7.3], "RPBE": [0.63, 0.63, 10.2, 11.3, 12.0], "log10_prefactor": 16.8}, {"step": "CH3* + H* → CH4*", "times": "39", "rev-vdW-DF2": [0.2, 0.79, 5.4, 7.0, 8.2], "r²SCAN+rVV10": [0.37, 0.97, 3.5, 5.5, 6.8], "optB88-vdW": [0.04, 0.73, 6.1, 7.6, 8.7], "RPBE": [-0.13, 0.62, 7.3, 8.6, 9.5], "bonds_at_the_saddle": "C–H 1.55 Å", "log10_prefactor": 14.0}, {"step": "CH4* → CH4(g)", "times": "39", "rev-vdW-DF2": [0.2, 0.2, 11.3, 11.5, 11.6], "r²SCAN+rVV10": [0.25, 0.25, 10.7, 11.0, 11.2], "optB88-vdW": [0.22, 0.22, 11.0, 11.3, 11.4], "RPBE": [-0.13, 0.0, 13.0, 13.1, 13.1], "log10_prefactor": 13.2}]}]}, "competing_reactions": {"fastest_steps_of_each_reactant_and_ligand": {"Ru(C6H6)(chd)*": [{"step": "Ru(C6H6)(chd)* → Ru(cyclo[CCHCHCHCHCH])(chd)* + H*", "values": "as above"}, {"step": "Ru(C6H6)(chd)* → Ru(cyclo[CH2CHCHCHCHCH])(C6H6)* + H*", "rev-vdW-DF2": [-1.98, 0.62, 7.5, 8.4, 9.0], "r²SCAN+rVV10": [-2.37, 0.54, 8.3, 9.0, 9.6], "optB88-vdW": [-1.71, 0.59, 7.8, 8.6, 9.2], "RPBE": [-0.72, 0.54, 8.3, 9.0, 9.6], "bonds_at_the_saddle": "C–H 1.65 Å", "log10_prefactor": 13.8}, {"step": "Ru(C6H6)(chd)* → Ru(C6H6)(chd)(g)", "rev-vdW-DF2": [1.12, 1.12, 5.9, 7.9, 9.2], "r²SCAN+rVV10": [1.27, 1.27, 4.3, 6.5, 8.1], "optB88-vdW": [1.08, 1.08, 6.3, 8.1, 9.5], "RPBE": [-0.39, 0.0, 13.0, 13.1, 13.1], "log10_prefactor": 17.7}], "Al(CH3)3*": [{"step": "Al(CH3)3* → Al(CH3)2* + CH3*", "values": "as above"}, {"step": "Al(CH3)3* → Al(CH3)3(g)", "rev-vdW-DF2": [1.85, 1.85, -0.7, 2.6, 4.9], "r²SCAN+rVV10": [2.16, 2.16, -4.0, -0.2, 2.5], "optB88-vdW": [1.77, 1.77, 0.2, 3.3, 5.5], "RPBE": [0.73, 0.73, 11.3, 12.5, 13.1], "log10_prefactor": 18.9}], "H2*": [{"step": "H2* → 2 H*", "values": "as above"}, {"step": "H2* → H2(g)", "values": "as above"}], "chd*": [{"step": "chd* → cyclo[CH2CHCHCHCHCH]* + H*", "rev-vdW-DF2": [-0.49, 0.17, 11.7, 11.9, 12.0], "r²SCAN+rVV10": [-0.67, 0.0, 13.0, 13.1, 13.1], "optB88-vdW": [-0.38, 0.29, 10.4, 10.8, 11.0], "RPBE": [-0.34, 0.29, 10.4, 10.7, 11.0], "bonds_at_the_saddle": "C–H 1.46 Å", "log10_prefactor": 13.3}, {"step": "chd* → chd(g)", "rev-vdW-DF2": [2.12, 2.12, -4.4, -0.5, 2.1], "r²SCAN+rVV10": [2.31, 2.31, -6.4, -2.2, 0.7], "optB88-vdW": [2.0, 2.0, -3.1, 0.5, 3.0], "RPBE": [0.72, 0.72, 10.6, 11.8, 12.7], "log10_prefactor": 18.1}], "C6H6*": [{"step": "C6H6* → cyclo[CCHCHCHCHCH]* + H*", "rev-vdW-DF2": [0.11, 0.65, 8.1, 9.0, 9.6], "r²SCAN+rVV10": [0.06, 0.71, 7.5, 8.5, 9.2], "optB88-vdW": [0.19, 0.74, 7.2, 8.2, 9.0], "RPBE": [0.29, 0.85, 5.9, 7.2, 8.1], "bonds_at_the_saddle": "C–H 1.68 Å", "log10_prefactor": 14.7}, {"step": "C6H6* → C6H6(g)", "values": "as above"}], "CH3*": [{"step": "CH3* → CH2* + H*", "rev-vdW-DF2": [-0.27, 0.3, 10.8, 11.2, 11.5], "r²SCAN+rVV10": [-0.37, 0.31, 10.6, 11.1, 11.4], "optB88-vdW": [-0.24, 0.33, 10.4, 10.9, 11.2], "RPBE": [-0.24, 0.32, 10.6, 11.1, 11.4], "bonds_at_the_saddle": "C–H 1.59 Å", "log10_prefactor": 13.8}, {"step": "CH3* → CH3(g)", "rev-vdW-DF2": [2.2, 2.2, -6.2, -2.2, 0.5], "r²SCAN+rVV10": [2.17, 2.17, -5.8, -1.9, 0.8], "optB88-vdW": [2.08, 2.08, -4.8, -1.1, 1.5], "RPBE": [1.58, 1.58, 0.4, 3.2, 5.2], "log10_prefactor": 17.1}]}, "the_precursor_alone": {"about": "One dose and purge of the precursor on the clean face at 400 °C, in rev-vdW-DF2's simulation.", "gases_given_off_less_taken_up_per_nm2": {"H2(g)": 8.2, "Ru(C6H6)(chd)(g)": -2.6, "C6H6(g)": 2.2}, "left_on_each_nm2": {"CCHCHCC*": 3.5, "C*": 0.52, "Al*": 0.15}, "one_of_its_routes": "Ru(C6H6)(chd)(g) → Ru(s) + C6H6(g) + 6/5 CCHCHCC* + 14/5 H2(g)", "steps": [{"step": "Ru(C6H6)(chd)(g) → Ru(C6H6)(chd)*", "values": "as above"}, {"step": "Ru(C6H6)(chd)* → Ru(cyclo[CCHCHCHCHCH])(chd)* + H*", "values": "as above"}, {"step": "Ru(cyclo[CCHCHCHCHCH])(chd)* → Ru(chd)* + cyclo[CCHCHCHCHCH]*", "values": "as above"}, {"step": "Ru(chd)* → Ru(cyclo[CH2CHCHCHCHCH])* + H*", "values": "as above"}, {"step": "Ru(cyclo[CH2CHCHCHCHCH])* → Ru* + cyclo[CH2CHCHCHCHCH]*", "values": "as above"}, {"step": "cyclo[CH2CHCHCHCHCH]* → C6H6* + H*", "values": "as above"}, {"step": "C6H6* → C6H6(g)", "values": "as above"}, {"step": "cyclo[CCHCHCHCHCH]* → CHCHCHCHCHC*", "values": "as above"}, {"step": "CHCHCHCHCHC* → CCHCHCHCHC* + H*", "values": "as above"}, {"step": "CCHCHCHCHC* → CCHCHCCHC* + H*", "values": "as above"}, {"step": "CCHCHCCHC* → CCHCHC* + CHC*", "values": "as above"}, {"step": "CHC* → C2* + H*", "times": "3/5", "rev-vdW-DF2": [0.3, 1.2, 2.0, 4.0, 5.5], "r²SCAN+rVV10": [0.21, 1.2, 2.0, 4.0, 5.5], "optB88-vdW": [0.31, 1.24, 1.6, 3.7, 5.2], "RPBE": [0.38, 1.21, 2.0, 4.0, 5.5], "bonds_at_the_saddle": "C–H 1.50 Å", "log10_prefactor": 14.6}, {"step": "2 CHC* → CCHCHC*", "times": "1/5", "values": "as above"}, {"step": "C2* → 2 C*", "times": "3/5", "rev-vdW-DF2": [-0.73, 1.11, 1.5, 3.5, 4.9], "r²SCAN+rVV10": [-0.88, 1.13, 3.4, 4.8], "optB88-vdW": [-0.63, 1.2, 0.5, 2.7, 4.2], "RPBE": [-0.8, 1.32, -0.7, 1.7, 3.4], "bonds_at_the_saddle": "C–C 1.94 Å", "log10_prefactor": 13.3}, {"step": "CCHCHC* + C* → CCHCHCC*", "times": "6/5", "values": "as above"}, {"step": "2 H* → H2*, with no saddle by assumption", "times": "14/5", "values": "as above"}, {"step": "H2* → H2(g)", "times": "14/5", "values": "as above"}, {"step": "Ru* → Ru(s)", "values": "as above"}]}, "by_thermodynamics": {"about": "Each reactant's most favourable overall reaction by itself or with the film, whatever its rate, among the calculated solids and this network's gases, by rev-vdW-DF2's free energy at 300 °C.", "Ru(C6H6)(chd)": {"reaction": "Ru(C6H6)(chd)(g) → Ru(s) + 17/2 C(s) + 7/2 CH4(g)", "electronic energy, and free energy at 200, 300 and 400 °C with each gas at 1 bar, in eV": {"rev-vdW-DF2": [-5.39, -7.0, -7.3, -7.58], "r²SCAN+rVV10": [-5.57, -7.17, -7.47, -7.75], "optB88-vdW": [-5.54, -7.15, -7.45, -7.73], "RPBE": [-4.44, -6.05, -6.35, -6.63]}, "agreement": "The functionals agree on the sign at 300 °C, where they differ by up to 1.12 eV, or 16% of its mean size."}, "Al(CH3)3": {"reaction": "2 RuAl(s) + Al(CH3)3(g) → Ru2Al3(s) + 3/4 C(s) + 9/4 CH4(g)", "electronic energy, and free energy at 200, 300 and 400 °C with each gas at 1 bar, in eV": {"rev-vdW-DF2": [-2.11, -2.4, -2.47, -2.52], "r²SCAN+rVV10": [-2.29, -2.58, -2.64, -2.7], "optB88-vdW": [-1.95, -2.24, -2.3, -2.36], "RPBE": [-1.98, -2.27, -2.34, -2.4]}, "agreement": "The functionals agree on the sign at 300 °C, where they differ by up to 0.34 eV, or 14% of its mean size."}, "H2": "none"}, "decomposition_in_the_gas": {"method": "Single points in Gaussian bases in our DFT code, on PBE0-D3(BJ) structures, for the single steps that a search with the learned potential OrbMol-v2 found likeliest. Saddles have transition-state theory's rates, and bonds that break without one a ceiling, from rejoining at every collision. The rates are for 10 Pa of the vapour in 100 Pa of N2, and are forward ones alone, so less is lost where the products rejoin. Surfaces, chains and routes of several steps aren't counted, and can be far faster. Against 5 measured rates of silanes' and aluminium alkyls' eliminations at high pressure, the rates were off by a mean factor of 18.1 in ωB97M-V, 19.8 in PBE0-D3(BJ) and 86.0 in r²SCAN-D4. As free-energy barriers, in ωB97M-V, 8 differences between them of over 0.2 eV (0.68 on average) were 29% off, and 100% had the right sign. So ωB97M-V missed our pass mark (tenfold, with differences under 50% off and 85% right in sign). No transition metal's rate was checked, nor the slowing at low pressure. These rates aren't in the simulation.", "Ru(C6H6)(chd)": {"fastest_at_400_°C": "Ru(C6H6)(chd) → Ru(chd) + C6H6", "doubts": ["A cyclic diene can pass its hydrogens to the metal and on to another ligand, or lose them as H2, in several steps, which the total lacks.", "Some of these results are doubtful; see the notes after them."], "log10 of a ceiling on the calculated channels' forward rate per second at 200, 300 and 400 °C": {"ωB97M-V": [-14.0, -8.3, -4.3], "PBE0-D3(BJ)": [-14.0, -8.3, -4.3], "r²SCAN-D4": [-15.0, -9.1, -5.0], "ωB97M(2)": [-20.2, -13.4, -8.6], "CCSD(T)": [-17.6, -11.3, -6.8]}, "notes_on_the_results": {"doubts": ["ωB97M-V's energy of Ru(C6H6)(chd) → Ru(chd) + C6H6 is 33 kJ/mol below CCSD(T)'s 338 (both electronic), so the main value is unsure.", "The energy of Ru(C6H6)(chd) → Ru(chd) + C6H6 by ωB97M(2) lies 47 kJ/mol outside the other functionals' 305 to 314 (all electronic). Either side may be wrong."]}}, "Al(CH3)3": {"fastest_at_400_°C": "Al(CH3)3 → Al(CH3)2 + CH3", "log10 of a ceiling on the calculated channels' forward rate per second at 200, 300 and 400 °C": {"ωB97M-V": [-21.6, -14.8, -9.9], "PBE0-D3(BJ)": [-18.9, -12.6, -8.1], "r²SCAN-D4": [-17.6, -11.4, -7.1], "ωB97M(2)": [-21.1, -14.3, -9.6], "CCSD(T)": [-20.3, -13.7, -9.0]}}, "H2": {"fastest_at_400_°C": "H2 → 2 H", "log10 of a ceiling on the calculated channels' forward rate per second at 200, 300 and 400 °C": {"ωB97M-V": [-39.8, -31.6, -25.8], "PBE0-D3(BJ)": [-38.0, -30.1, -24.5], "r²SCAN-D4": [-39.4, -31.3, -25.6], "ωB97M(2)": [-39.8, -31.6, -25.8], "CCSD(T)": [-40.2, -31.9, -26.1]}}}}, "simulated_growth": {"about": "Simulated every 25 °C. Growth is the metal's atoms a nm² in the last cycle, and counts from 0.15. It's unlimited, as in chemical vapour deposition, if it's over 30 or if a dose of the precursor by itself still deposits over a quarter as much after 200 to 1,900 s of it, on the shared steps, which lack any traps or routes that this cycle's add. That deposit may then still be changing, by tenfold or more. What one reactant deposits otherwise is named at about that share, and etching is a net loss of the metal. Such rates assume an endless supply of gas. Self-limited growth needn't be saturated, since the cycle may clear the residues that stop a reactant by itself. A window is where growth is self-limited, the metal's share of the deposit is within 9 at.% of the film's, the precursor doesn't go on depositing with its residues, and no foreign solid is named. One is named only if it's favoured at the end of every dose (in unlimited growth, of the precursor's), among the elements and the incomplete set of compounds, nearly all binary, that were calculated. The face also has to hold over one atom a nm² of each of its foreign elements, even if only in whole ligands, so a solid may be favoured within a window too. Of several, the one that gains most for each of its atoms is named, though another may be more stable. Where the cycles swing, and no solid passes that test in all of them, one that passes it in over half of them is named. All four functionals put every checked deposition from a halide, a carbonyl or RuO4 too far uphill, by about half of its enthalpy's mean size, so a lack of growth, or etching, may be false even where they agree.", "doubt": "The precursor's carbon has no sink in the model's main runs, so any that stays shuts the face, and limits the growth by assumption. A lack of deposition by the precursor alone, or a window's upper end, is therefore no sign that it's stable. In the other limit, if its carbon can also become graphite with no barrier, which may be too easy, the precursor alone first goes on depositing at 250 °C in rev-vdW-DF2. Only bare C atoms and chains become graphite, so any other fragments can jam the face, and delay that by over 100 K. At 375 °C in r²SCAN+rVV10; 325 °C in optB88-vdW, where no growth is given, Ru starts to deposit within 200 more cycles, though perhaps not as the pure film. A functional was run so long at one temperature at most, so growth may start late at others too. At 400 °C in r²SCAN+rVV10 the cycles don't settle, but swing, and their mean is given. Such swings need the model's uniform layer, and may not be real.", "rev-vdW-DF2": {"outcomes": {"50 to 250 °C": "no growth of RuAl", "275 to 325 °C": "no growth of RuAl, with solid C favoured", "350 to 650 °C": "self-limited growth, off the film's composition, with solid Al4C3 favoured"}, "°C": [100, 150, 200, 250, 300, 350, 400], "Ru in a cycle": [0, 0, 0, 0, 0, 1.2, 1.2], "Al in a cycle": [0, 0, 0, 0, 0, 4.5, 5.8], "Ru from the precursor alone, with no sink for its carbon": [0, 0.02, 0, 0, 0, 0, 0], "Ru from the precursor alone, if its residues can form solids, and its carbon graphite, with no barrier": [0, 0.02, 0, 3.4, 20, 670, 4600], "still_changing_in_the_last_cycle": "75 °C", "C left in broken ligands by its first dose": [9.6, 9.6, 15, 20, 20, 20, 18], "at_325_°C_where_the_cycles_give_no_growth": {"left_on_each_nm2": {"Al(CH3)*": 7.9, "CCHCHCHC*": 2.4, "CCHCHC*": 2.4, "Al*": 0.075}, "most_limiting_step": "H2* → H2(g), in the dose and purge of Al(CH3)3. Its barrier on the bare face is 0.78 eV. Made ten times faster both ways, it raises the growth a few cycles later from 2.7e-06 to 1.5e-05, the most of 7 tried that pile up no residue. Over the last 20 of 200 more cycles the mean growth is 0.8 with that haste, and 7.6e-10 without."}}, "r²SCAN+rVV10": {"outcomes": {"50 to 275 °C": "no growth of RuAl", "300 to 375 °C": "no growth of RuAl, with solid C favoured", "400 to 450 °C": "self-limited growth, off the film's composition, with solid Al4C3 favoured", "475 to 550 °C": "self-limited growth, off the film's composition", "575 to 625 °C": "self-limited growth, off the film's composition; a dose converts or removes nearly all of the main solid within reach, so the amounts may depend on that assumed depth", "650 °C": "self-limited growth, off the film's composition"}, "°C": [100, 150, 200, 250, 300, 350, 400], "Ru in a cycle": [0, 0, 0, 0, 0, 0], "Al in a cycle": [0, 0, 0, 0, 0, 0, 0.99], "Ru from the precursor alone, with no sink for its carbon": [0, 0.0062, 0.015, 0, 0, 0, 0], "Ru from the precursor alone, if its residues can form solids, and its carbon graphite, with no barrier": [0, 0.0062, 0.3, 2.5, 4.2, 220, 1700], "where_the_layer_swings_from_cycle_to_cycle_so_that_the_last_ones'_mean_is_given": "400 to 425 °C", "C left in broken ligands by its first dose": [9.6, 9.6, 11, 18, 20, 20, 20], "at_375_°C_where_the_cycles_give_no_growth": {"left_on_each_nm2": {"Al(CH3)*": 7.8, "CCHCHCHC*": 4.4, "Al*": 3.2, "CCHCHCC*": 0.26}, "Ru in a cycle, as the mean of the last 20 of 200 more": 0.21, "most_limiting_step": "None was found within a few cycles, but making Al(CH3)* → Al* + CH3* ten times faster both ways helps later. Over the last 20 of 200 more cycles the mean growth is 0.69 with that haste, and 0.21 without. No other step was followed so long."}}, "optB88-vdW": {"outcomes": {"50 to 225 °C": "no growth of RuAl", "250 to 325 °C": "no growth of RuAl, with solid C favoured", "350 °C": "self-limited growth, off the film's composition, with solid C favoured", "375 to 450 °C": "self-limited growth, off the film's composition, with solid Al4C3 favoured", "475 °C": "self-limited growth, off the film's composition, with solid Al4C3 favoured; a dose converts or removes nearly all of the main solid within reach, so the amounts may depend on that assumed depth", "500 to 650 °C": "self-limited growth, off the film's composition, with solid Al4C3 favoured"}, "°C": [100, 150, 200, 250, 300, 350, 400], "Ru in a cycle": [0, 0, 0, 0, 0, 0.9, 1.6], "Al in a cycle": [0, 0, 0, 0.012, 0, 2.6, 5.3], "Ru from the precursor alone, with no sink for its carbon": [0, 0.02, 0, 0, 0, 0, 0], "Ru from the precursor alone, if its residues can form solids, and its carbon graphite, with no barrier": [0, 0.02, 0, 0, 4.4, 140, 2000], "still_changing_in_the_last_cycle": "300 °C", "C left in broken ligands by its first dose": [9.6, 9.6, 14, 20, 21, 21, 18], "at_325_°C_where_the_cycles_give_no_growth": {"left_on_each_nm2": {"Al*": 10, "Al(CH3)*": 7.8, "CCHCHCHC*": 4.3, "CCHCHCC*": 0.31}, "Ru in a cycle, as the mean of the last 20 of 200 more": 0.28, "most_limiting_step": "CCHCHC* + C* → CCHCHCC*, in the dose and purge of Al(CH3)3. Its barrier on the bare face is 1.40 eV. Made ten times faster both ways, it raises the growth a few cycles later from -7.1e-11 to 0.95, the most of 43 tried that pile up no residue. Over the last 20 of 200 more cycles the mean growth is 0.98 with that haste, and 0.28 without."}}, "RPBE": {"outcomes": {"50 °C": "no growth of RuAl, with solid C favoured", "75 to 100 °C": "no growth of RuAl", "125 to 150 °C": "no growth of RuAl, with solid C favoured", "175 °C": "no growth of RuAl", "200 to 300 °C": "no growth of RuAl, with solid C favoured", "325 to 350 °C": "no growth of RuAl, with solid Al4C3 favoured", "375 to 450 °C": "the cycles deposit an excess of the co-reactant's metal, with solid C favoured", "475 to 625 °C": "the cycles deposit an excess of the co-reactant's metal, with solid Al4C3 favoured", "650 °C": "the cycles deposit an excess of the co-reactant's metal, with solid Al4C3 favoured; the co-reactant by itself, from the clean face, goes on depositing its own metal"}, "°C": [100, 150, 200, 250, 300, 350, 400], "Ru in a cycle": [0, 0, 0, 0, 0, 0, 0], "Al in a cycle": [0, 0.14, 0, 0, 0, 0.98, 3.0], "Ru from the precursor alone, with no sink for its carbon": [0, 0, 0, 0, 0, 0, 0], "Ru from the precursor alone, if its residues can form solids, and its carbon graphite, with no barrier": [0, 0, 0, 0, 0, 0, 0], "still_changing_in_the_last_cycle": "125 to 175 °C", "C left in broken ligands by its first dose": [0, 0, 0, 0, 0, 0, 0], "at_350_°C_where_the_cycles_give_no_growth": {"left_on_each_nm2": {"Al*": 14, "Al(CH3)*": 6.5, "C*": 4.0}}}, "rev-vdW-DF2, if every adsorbate crowds every other": {"50 to 250 °C": "no growth of RuAl", "275 to 300 °C": "no growth of RuAl, with solid C favoured", "325 °C": "self-limited growth, off the film's composition, with solid C favoured", "350 °C": "self-limited growth, with solid C favoured", "375 °C": "self-limited growth, off the film's composition, with solid C favoured", "400 °C": "self-limited growth, with solid C favoured", "425 °C": "no growth of RuAl, with solid C favoured", "450 °C": "self-limited growth, off the film's composition, with solid C favoured", "475 to 650 °C": "no growth of RuAl"}}, "one_simulated_cycle": {"about": "Cycle 51 of rev-vdW-DF2's simulation at 375 °C, on each nm². Only the largest amounts are given.", "doses": [{"dose": "Ru(C6H6)(chd)", "gases_given_off_less_taken_up": {"H2(g)": 4.3, "C6H6(g)": 1.4, "Ru(C6H6)(chd)(g)": -1.4}, "left_after_its_purge": {"Al*": 14, "AlH*": 4.7, "CCHCHCC*": 2.5, "C*": 1.4, "Al(CH3)*": 0.66, "CCHCHCHC*": 0.099}, "change_in_solids": {"RuAl2(s)": 2.1, "RuAl6(s)": -0.39, "Ru4Al13(s)": -0.084, "Al(s)": -0.056}}, {"dose": "Al(CH3)3", "gases_given_off_less_taken_up": {"H2(g)": 11, "Al(CH3)3(g)": -5.0, "CH4(g)": 0.0095}, "left_after_its_purge": {"Al*": 14, "Al(CH3)*": 7.9, "CCHCHCHC*": 3.0, "CCHCHCC*": 1.5}, "change_in_solids": {"RuAl2(s)": -1.7, "RuAl6(s)": 0.1}}, {"dose": "H2", "gases_given_off_less_taken_up": {"H2(g)": -25, "CH4(g)": 15, "C2H4(g)": 4.1, "C6H6(g)": 0.017}, "left_after_its_purge": {"Al*": 14, "AlH*": 4.7, "C*": 3.6, "Al(CH3)*": 1.4, "CCHCHCC*": 0.37}, "change_in_solids": {"RuAl6(s)": 0.49, "RuAl2(s)": -0.31, "Al(s)": 0.069, "Ru4Al13(s)": -0.044}}]}, "simulated_window_up_to_400_°C": {"rev-vdW-DF2": "none", "r²SCAN+rVV10": "none", "optB88-vdW": "none", "RPBE": "none", "agreement": "No functional has one.", "rev-vdW-DF2, if every adsorbate crowds every other": "none", "self-limited growth, without the window's other conditions": {"rev-vdW-DF2": "350 to 400 °C", "r²SCAN+rVV10": "400 °C", "optB88-vdW": "350 to 400 °C", "RPBE": "none"}}}